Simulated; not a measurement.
{"series": "dissociative adsorption, as the reaction changes (crystal: Si₀.₂₅Ge₀.₇₅; face: (001)-2×1; cover of the other sites: none; at the two atoms of one dimer (bare Si and bare Si))", "what_changes": "the reaction", "about": "These values are gathered from the members' own records, and the series may have further members that aren't given here. A pair of members is compared in the methods that have both. The methods disagree on it if two put it in opposite orders, each by more than any stated margin, and it's otherwise too close to tell if one is within that margin. Signs are counted likewise. A percentage is null where the mean size is within the margin. Agreement between methods doesn't show that they're right.", "quantities": [{"quantity": "the barrier from the lowest earlier minimum on the surface to the saddle, in eV", "methods_and_checks": ["Plane-wave PAW DFT on slabs in the DFT code, with no zero-point terms. A learned potential proposed the structures, r²SCAN+rVV10 converged them, and any other method is a single point on those. This sort of step missed our check against measurements. Against 3 measured activation energies of hydrides' and HCl's sticking on Si(001) and Ge(001), with zero-point terms added and the lowest of our mechanisms for each, r²SCAN+rVV10 was off by 0.33 eV on average (98% of their mean size), and too low in each. On the same structures the error was 0.26 eV (77%) in HSE06-D3(BJ), 0.21 eV (62%) in rev-vdW-DF2, 0.19 eV (57%) in RPBE. An apparent activation energy of sticking is only a rough measure of the saddle's energy from the gas. RPBE has no dispersion term, so can put a state that dispersion binds, as it does a large adsorbed molecule, far too high. The methods' agreement is therefore also counted without it."], "members": [{"member": "AsH₃(g) → AsH₂* + H*", "r²SCAN+rVV10": 0.63, "HSE06-D3(BJ)": 0.7, "rev-vdW-DF2": 0.62, "RPBE": 0.56}, {"member": "BH₃(g) → BH₂* + H*", "note": "Its own record lists a doubt. In its lowest product a fragment is also bonded to a further atom of the surface, and other members may have missed such a form.", "r²SCAN+rVV10": 0.09, "HSE06-D3(BJ)": 0.1, "rev-vdW-DF2": 0.09, "RPBE": 0.09}, {"member": "GeH₄(g) → GeH₃* + H*", "r²SCAN+rVV10": 0.32, "HSE06-D3(BJ)": 0.34, "rev-vdW-DF2": 0.37, "RPBE": 0.37}, {"member": "PH₃(g) → PH₂* + H*", "note": "Its own record lists a doubt.", "r²SCAN+rVV10": 0.79, "HSE06-D3(BJ)": 0.84, "rev-vdW-DF2": 0.76, "RPBE": 0.72}, {"member": "SiH₂Cl₂(g) → SiHCl₂* + H*", "note": "Its own record lists a doubt.", "r²SCAN+rVV10": 0.18, "HSE06-D3(BJ)": 0.22, "rev-vdW-DF2": 0.23, "RPBE": 0.09}, {"member": "SiH₃CH₃(g) → SiH₂CH₃* + H*", "note": "Its own record lists a doubt.", "r²SCAN+rVV10": 0.29, "HSE06-D3(BJ)": 0.33, "rev-vdW-DF2": 0.36, "RPBE": 0.18}, {"member": "SiH₄(g) → SiH₃* + H*", "r²SCAN+rVV10": 0.22, "HSE06-D3(BJ)": 0.25, "rev-vdW-DF2": 0.31, "RPBE": 0.31}, {"member": "Si₂H₆(g) → Si₂H₅* + H*", "note": "Its own record lists a doubt.", "r²SCAN+rVV10": 0.13, "HSE06-D3(BJ)": 0.18, "rev-vdW-DF2": 0.2, "RPBE": 0.18}], "agreement": {"margin": 0.03, "all methods but RPBE": {"on_each_member's_sign": {"agree": 8, "disagree": 0}, "on_each_pair's_order": {"agree": 25, "disagree": 0, "too_close_to_tell": 3}}, "all methods": {"on_each_member's_sign": {"agree": 8, "disagree": 0}, "on_each_pair's_order": {"agree": 22, "disagree": 2, "too_close_to_tell": 4}}, "HSE06-D3(BJ) against r²SCAN+rVV10": {"on_each_member's_sign": {"agree": 8, "disagree": 0}, "on_each_pair's_order": {"agree": 26, "disagree": 0, "too_close_to_tell": 2}, "mean_difference": 0.0387, "mean_absolute_difference_as_percent_of_the_mean_size": 11.7, "mean_absolute_difference_in_changes_between_members_as_percent_of_their_mean_size": 8.0}, "rev-vdW-DF2 against r²SCAN+rVV10": {"on_each_member's_sign": {"agree": 8, "disagree": 0}, "on_each_pair's_order": {"agree": 26, "disagree": 0, "too_close_to_tell": 2}, "mean_difference": 0.0362, "mean_absolute_difference_as_percent_of_the_mean_size": 14.0, "mean_absolute_difference_in_changes_between_members_as_percent_of_their_mean_size": 18.4}, "RPBE against r²SCAN+rVV10": {"on_each_member's_sign": {"agree": 8, "disagree": 0}, "on_each_pair's_order": {"agree": 23, "disagree": 2, "too_close_to_tell": 3}, "mean_difference": -0.0188, "mean_absolute_difference_as_percent_of_the_mean_size": 20.0, "mean_absolute_difference_in_changes_between_members_as_percent_of_their_mean_size": 32.1}}}, {"quantity": "the largest rise on the whole way from the reactants to the products, any desorption included, in eV", "methods_and_checks": ["Plane-wave PAW DFT on slabs in the DFT code, with no zero-point terms. A learned potential proposed the structures, r²SCAN+rVV10 converged them, and any other method is a single point on those. This sort of step missed our check against measurements. Against 3 measured activation energies of hydrides' and HCl's sticking on Si(001) and Ge(001), with zero-point terms added and the lowest of our mechanisms for each, r²SCAN+rVV10 was off by 0.33 eV on average (98% of their mean size), and too low in each. On the same structures the error was 0.26 eV (77%) in HSE06-D3(BJ), 0.21 eV (62%) in rev-vdW-DF2, 0.19 eV (57%) in RPBE. An apparent activation energy of sticking is only a rough measure of the saddle's energy from the gas. RPBE has no dispersion term, so can put a state that dispersion binds, as it does a large adsorbed molecule, far too high. The methods' agreement is therefore also counted without it."], "members": [{"member": "AsH₃(g) → AsH₂* + H*", "r²SCAN+rVV10": 0.63, "HSE06-D3(BJ)": 0.7, "rev-vdW-DF2": 0.62, "RPBE": 0.56}, {"member": "BH₃(g) → BH₂* + H*", "note": "Its own record lists a doubt. In its lowest product a fragment is also bonded to a further atom of the surface, and other members may have missed such a form.", "r²SCAN+rVV10": 0.09, "HSE06-D3(BJ)": 0.1, "rev-vdW-DF2": 0.09, "RPBE": 0.09}, {"member": "GeH₄(g) → GeH₃* + H*", "r²SCAN+rVV10": 0.32, "HSE06-D3(BJ)": 0.34, "rev-vdW-DF2": 0.37, "RPBE": 0.37}, {"member": "PH₃(g) → PH₂* + H*", "note": "Its own record lists a doubt.", "r²SCAN+rVV10": 0.79, "HSE06-D3(BJ)": 0.84, "rev-vdW-DF2": 0.76, "RPBE": 0.72}, {"member": "SiH₂Cl₂(g) → SiHCl₂* + H*", "note": "Its own record lists a doubt.", "r²SCAN+rVV10": 0.18, "HSE06-D3(BJ)": 0.22, "rev-vdW-DF2": 0.23, "RPBE": 0.39}, {"member": "SiH₃CH₃(g) → SiH₂CH₃* + H*", "note": "Its own record lists a doubt.", "r²SCAN+rVV10": 0.29, "HSE06-D3(BJ)": 0.33, "rev-vdW-DF2": 0.36, "RPBE": 0.35}, {"member": "SiH₄(g) → SiH₃* + H*", "r²SCAN+rVV10": 0.22, "HSE06-D3(BJ)": 0.25, "rev-vdW-DF2": 0.31, "RPBE": 0.38}, {"member": "Si₂H₆(g) → Si₂H₅* + H*", "note": "Its own record lists a doubt.", "r²SCAN+rVV10": 0.13, "HSE06-D3(BJ)": 0.18, "rev-vdW-DF2": 0.2, "RPBE": 0.3}], "agreement": {"margin": 0.03, "all methods but RPBE": {"on_each_member's_sign": {"agree": 8, "disagree": 0}, "on_each_pair's_order": {"agree": 25, "disagree": 0, "too_close_to_tell": 3}}, "all methods": {"on_each_member's_sign": {"agree": 8, "disagree": 0}, "on_each_pair's_order": {"agree": 21, "disagree": 1, "too_close_to_tell": 6}}, "HSE06-D3(BJ) against r²SCAN+rVV10": {"on_each_member's_sign": {"agree": 8, "disagree": 0}, "on_each_pair's_order": {"agree": 26, "disagree": 0, "too_close_to_tell": 2}, "mean_difference": 0.0387, "mean_absolute_difference_as_percent_of_the_mean_size": 11.7, "mean_absolute_difference_in_changes_between_members_as_percent_of_their_mean_size": 8.0}, "rev-vdW-DF2 against r²SCAN+rVV10": {"on_each_member's_sign": {"agree": 8, "disagree": 0}, "on_each_pair's_order": {"agree": 26, "disagree": 0, "too_close_to_tell": 2}, "mean_difference": 0.0362, "mean_absolute_difference_as_percent_of_the_mean_size": 14.0, "mean_absolute_difference_in_changes_between_members_as_percent_of_their_mean_size": 18.4}, "RPBE against r²SCAN+rVV10": {"on_each_member's_sign": {"agree": 8, "disagree": 0}, "on_each_pair's_order": {"agree": 22, "disagree": 1, "too_close_to_tell": 5}, "mean_difference": 0.0638, "mean_absolute_difference_as_percent_of_the_mean_size": 29.8, "mean_absolute_difference_in_changes_between_members_as_percent_of_their_mean_size": 46.3}}}, {"quantity": "the saddle's energy from the gas, in eV", "methods_and_checks": ["Plane-wave PAW DFT on slabs in the DFT code, with no zero-point terms. A learned potential proposed the structures, r²SCAN+rVV10 converged them, and any other method is a single point on those. This sort of step missed our check against measurements. Against 3 measured activation energies of hydrides' and HCl's sticking on Si(001) and Ge(001), with zero-point terms added and the lowest of our mechanisms for each, r²SCAN+rVV10 was off by 0.33 eV on average (98% of their mean size), and too low in each. On the same structures the error was 0.26 eV (77%) in HSE06-D3(BJ), 0.21 eV (62%) in rev-vdW-DF2, 0.19 eV (57%) in RPBE. An apparent activation energy of sticking is only a rough measure of the saddle's energy from the gas. RPBE has no dispersion term, so can put a state that dispersion binds, as it does a large adsorbed molecule, far too high. The methods' agreement is therefore also counted without it."], "members": [{"member": "AsH₃(g) → AsH₂* + H*", "r²SCAN+rVV10": -0.37, "HSE06-D3(BJ)": -0.48, "rev-vdW-DF2": -0.2, "RPBE": 0.18}, {"member": "BH₃(g) → BH₂* + H*", "note": "Its own record lists a doubt. In its lowest product a fragment is also bonded to a further atom of the surface, and other members may have missed such a form.", "r²SCAN+rVV10": -2.08, "HSE06-D3(BJ)": -2.02, "rev-vdW-DF2": -1.8, "RPBE": -1.51}, {"member": "GeH₄(g) → GeH₃* + H*", "r²SCAN+rVV10": -0.06, "HSE06-D3(BJ)": -0.12, "rev-vdW-DF2": 0.06, "RPBE": 0.4}, {"member": "PH₃(g) → PH₂* + H*", "note": "Its own record lists a doubt.", "r²SCAN+rVV10": -0.53, "HSE06-D3(BJ)": -0.56, "rev-vdW-DF2": -0.35, "RPBE": 0.03}, {"member": "SiH₂Cl₂(g) → SiHCl₂* + H*", "note": "Its own record lists a doubt.", "r²SCAN+rVV10": -0.22, "HSE06-D3(BJ)": -0.35, "rev-vdW-DF2": -0.12, "RPBE": 0.39}, {"member": "SiH₃CH₃(g) → SiH₂CH₃* + H*", "note": "Its own record lists a doubt.", "r²SCAN+rVV10": -0.26, "HSE06-D3(BJ)": -0.32, "rev-vdW-DF2": -0.09, "RPBE": 0.35}, {"member": "SiH₄(g) → SiH₃* + H*", "r²SCAN+rVV10": -0.12, "HSE06-D3(BJ)": -0.17, "rev-vdW-DF2": 0.04, "RPBE": 0.38}, {"member": "Si₂H₆(g) → Si₂H₅* + H*", "note": "Its own record lists a doubt.", "r²SCAN+rVV10": -0.39, "HSE06-D3(BJ)": -0.51, "rev-vdW-DF2": -0.24, "RPBE": 0.3}], "agreement": {"margin": 0.03, "all methods but RPBE": {"on_each_member's_sign": {"agree": 6, "disagree": 2}, "on_each_pair's_order": {"agree": 25, "disagree": 0, "too_close_to_tell": 3}}, "all methods": {"on_each_member's_sign": {"agree": 1, "disagree": 6, "too_close_to_tell": 1}, "on_each_pair's_order": {"agree": 22, "disagree": 1, "too_close_to_tell": 5}}, "HSE06-D3(BJ) against r²SCAN+rVV10": {"on_each_member's_sign": {"agree": 8, "disagree": 0}, "on_each_pair's_order": {"agree": 26, "disagree": 0, "too_close_to_tell": 2}, "mean_difference": -0.0625, "mean_absolute_difference_as_percent_of_the_mean_size": 15.4, "mean_absolute_difference_in_changes_between_members_as_percent_of_their_mean_size": 11.7}, "rev-vdW-DF2 against r²SCAN+rVV10": {"on_each_member's_sign": {"agree": 6, "disagree": 2}, "on_each_pair's_order": {"agree": 25, "disagree": 0, "too_close_to_tell": 3}, "mean_difference": 0.166, "mean_absolute_difference_as_percent_of_the_mean_size": 33.0, "mean_absolute_difference_in_changes_between_members_as_percent_of_their_mean_size": 9.7}, "RPBE against r²SCAN+rVV10": {"on_each_member's_sign": {"agree": 1, "disagree": 6, "too_close_to_tell": 1}, "on_each_pair's_order": {"agree": 23, "disagree": 0, "too_close_to_tell": 5}, "mean_difference": 0.569, "mean_absolute_difference_as_percent_of_the_mean_size": 112.9, "mean_absolute_difference_in_changes_between_members_as_percent_of_their_mean_size": 14.0}}}, {"quantity": "the adsorption energy, in eV", "methods_and_checks": ["Plane-wave PAW DFT on slabs in the DFT code, with no zero-point terms. A learned potential proposed the structures, r²SCAN+rVV10 converged them, and any other method is a single point on those. This sort of step missed our check against measurements. Against 3 measured activation energies of hydrides' and HCl's sticking on Si(001) and Ge(001), with zero-point terms added and the lowest of our mechanisms for each, r²SCAN+rVV10 was off by 0.33 eV on average (98% of their mean size), and too low in each. On the same structures the error was 0.26 eV (77%) in HSE06-D3(BJ), 0.21 eV (62%) in rev-vdW-DF2, 0.19 eV (57%) in RPBE. An apparent activation energy of sticking is only a rough measure of the saddle's energy from the gas. RPBE has no dispersion term, so can put a state that dispersion binds, as it does a large adsorbed molecule, far too high. The methods' agreement is therefore also counted without it."], "members": [{"member": "AsH₃(g) → AsH₂* + H*", "r²SCAN+rVV10": -1.0, "HSE06-D3(BJ)": -1.17, "rev-vdW-DF2": -0.81, "RPBE": -0.38}, {"member": "BH₃(g) → BH₂* + H*", "note": "Its own record lists a doubt. In its lowest product a fragment is also bonded to a further atom of the surface, and other members may have missed such a form.", "r²SCAN+rVV10": -2.17, "HSE06-D3(BJ)": -2.12, "rev-vdW-DF2": -1.89, "RPBE": -1.6}, {"member": "GeH₄(g) → GeH₃* + H*", "r²SCAN+rVV10": -0.38, "HSE06-D3(BJ)": -0.45, "rev-vdW-DF2": -0.31, "RPBE": 0.03}, {"member": "PH₃(g) → PH₂* + H*", "note": "Its own record lists a doubt.", "r²SCAN+rVV10": -1.32, "HSE06-D3(BJ)": -1.4, "rev-vdW-DF2": -1.11, "RPBE": -0.69}, {"member": "SiH₂Cl₂(g) → SiHCl₂* + H*", "note": "Its own record lists a doubt.", "r²SCAN+rVV10": -0.4, "HSE06-D3(BJ)": -0.58, "rev-vdW-DF2": -0.35, "RPBE": 0.3}, {"member": "SiH₃CH₃(g) → SiH₂CH₃* + H*", "note": "Its own record lists a doubt.", "r²SCAN+rVV10": -0.54, "HSE06-D3(BJ)": -0.65, "rev-vdW-DF2": -0.45, "RPBE": 0.17}, {"member": "SiH₄(g) → SiH₃* + H*", "r²SCAN+rVV10": -0.34, "HSE06-D3(BJ)": -0.41, "rev-vdW-DF2": -0.27, "RPBE": 0.07}, {"member": "Si₂H₆(g) → Si₂H₅* + H*", "note": "Its own record lists a doubt.", "r²SCAN+rVV10": -0.51, "HSE06-D3(BJ)": -0.69, "rev-vdW-DF2": -0.43, "RPBE": 0.13}], "agreement": {"margin": 0.03, "all methods but RPBE": {"on_each_member's_sign": {"agree": 8, "disagree": 0}, "on_each_pair's_order": {"agree": 26, "disagree": 0, "too_close_to_tell": 2}}, "all methods": {"on_each_member's_sign": {"agree": 3, "disagree": 4, "too_close_to_tell": 1}, "on_each_pair's_order": {"agree": 21, "disagree": 6, "too_close_to_tell": 1}}, "HSE06-D3(BJ) against r²SCAN+rVV10": {"on_each_member's_sign": {"agree": 8, "disagree": 0}, "on_each_pair's_order": {"agree": 26, "disagree": 0, "too_close_to_tell": 2}, "mean_difference": -0.101, "mean_absolute_difference_as_percent_of_the_mean_size": 13.7, "mean_absolute_difference_in_changes_between_members_as_percent_of_their_mean_size": 12.9}, "rev-vdW-DF2 against r²SCAN+rVV10": {"on_each_member's_sign": {"agree": 8, "disagree": 0}, "on_each_pair's_order": {"agree": 26, "disagree": 0, "too_close_to_tell": 2}, "mean_difference": 0.13, "mean_absolute_difference_as_percent_of_the_mean_size": 15.6, "mean_absolute_difference_in_changes_between_members_as_percent_of_their_mean_size": 13.9}, "RPBE against r²SCAN+rVV10": {"on_each_member's_sign": {"agree": 3, "disagree": 4, "too_close_to_tell": 1}, "on_each_pair's_order": {"agree": 21, "disagree": 5, "too_close_to_tell": 2}, "mean_difference": 0.586, "mean_absolute_difference_as_percent_of_the_mean_size": 70.4, "mean_absolute_difference_in_changes_between_members_as_percent_of_their_mean_size": 19.5}}}, {"quantity": "the reaction energy, in eV", "methods_and_checks": ["Plane-wave PAW DFT on slabs in the DFT code, with no zero-point terms. A learned potential proposed the structures, r²SCAN+rVV10 converged them, and any other method is a single point on those. This sort of step missed our check against measurements. Against 3 measured activation energies of hydrides' and HCl's sticking on Si(001) and Ge(001), with zero-point terms added and the lowest of our mechanisms for each, r²SCAN+rVV10 was off by 0.33 eV on average (98% of their mean size), and too low in each. On the same structures the error was 0.26 eV (77%) in HSE06-D3(BJ), 0.21 eV (62%) in rev-vdW-DF2, 0.19 eV (57%) in RPBE. An apparent activation energy of sticking is only a rough measure of the saddle's energy from the gas. RPBE has no dispersion term, so can put a state that dispersion binds, as it does a large adsorbed molecule, far too high. The methods' agreement is therefore also counted without it."], "members": [{"member": "AsH₃(g) → AsH₂* + H*", "r²SCAN+rVV10": -2.46, "HSE06-D3(BJ)": -2.52, "rev-vdW-DF2": -2.16, "RPBE": -1.78}, {"member": "BH₃(g) → BH₂* + H*", "note": "Its own record lists a doubt. In its lowest product a fragment is also bonded to a further atom of the surface, and other members may have missed such a form.", "r²SCAN+rVV10": -2.35, "HSE06-D3(BJ)": -2.26, "rev-vdW-DF2": -2.11, "RPBE": -1.75}, {"member": "GeH₄(g) → GeH₃* + H*", "r²SCAN+rVV10": -2.35, "HSE06-D3(BJ)": -2.38, "rev-vdW-DF2": -2.05, "RPBE": -1.71}, {"member": "PH₃(g) → PH₂* + H*", "note": "Its own record lists a doubt.", "r²SCAN+rVV10": -2.33, "HSE06-D3(BJ)": -2.34, "rev-vdW-DF2": -2.02, "RPBE": -1.67}, {"member": "SiH₂Cl₂(g) → SiHCl₂* + H*", "note": "Its own record lists a doubt.", "r²SCAN+rVV10": -2.49, "HSE06-D3(BJ)": -2.59, "rev-vdW-DF2": -2.24, "RPBE": -1.6}, {"member": "SiH₃CH₃(g) → SiH₂CH₃* + H*", "note": "Its own record lists a doubt.", "r²SCAN+rVV10": -2.37, "HSE06-D3(BJ)": -2.41, "rev-vdW-DF2": -2.1, "RPBE": -1.58}, {"member": "SiH₄(g) → SiH₃* + H*", "r²SCAN+rVV10": -2.21, "HSE06-D3(BJ)": -2.25, "rev-vdW-DF2": -1.91, "RPBE": -1.6}, {"member": "Si₂H₆(g) → Si₂H₅* + H*", "note": "Its own record lists a doubt.", "r²SCAN+rVV10": -2.55, "HSE06-D3(BJ)": -2.67, "rev-vdW-DF2": -2.26, "RPBE": -1.57}], "agreement": {"margin": 0.03, "all methods but RPBE": {"on_each_member's_sign": {"agree": 8, "disagree": 0}, "on_each_pair's_order": {"agree": 20, "disagree": 2, "too_close_to_tell": 6}}, "all methods": {"on_each_member's_sign": {"agree": 8, "disagree": 0}, "on_each_pair's_order": {"agree": 6, "disagree": 13, "too_close_to_tell": 9}}, "HSE06-D3(BJ) against r²SCAN+rVV10": {"on_each_member's_sign": {"agree": 8, "disagree": 0}, "on_each_pair's_order": {"agree": 21, "disagree": 0, "too_close_to_tell": 7}, "mean_difference": -0.0387, "mean_absolute_difference_as_percent_of_the_mean_size": 2.6, "mean_absolute_difference_in_changes_between_members_as_percent_of_their_mean_size": 56.9}, "rev-vdW-DF2 against r²SCAN+rVV10": {"on_each_member's_sign": {"agree": 8, "disagree": 0}, "on_each_pair's_order": {"agree": 21, "disagree": 0, "too_close_to_tell": 7}, "mean_difference": 0.283, "mean_absolute_difference_as_percent_of_the_mean_size": 11.8, "mean_absolute_difference_in_changes_between_members_as_percent_of_their_mean_size": 23.8}, "RPBE against r²SCAN+rVV10": {"on_each_member's_sign": {"agree": 8, "disagree": 0}, "on_each_pair's_order": {"agree": 7, "disagree": 8, "too_close_to_tell": 13}, "mean_difference": 0.731, "mean_absolute_difference_as_percent_of_the_mean_size": 30.6, "mean_absolute_difference_in_changes_between_members_as_percent_of_their_mean_size": 128.3}}}]}